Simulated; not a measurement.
{"formula": "Ca2Rh2Si", "space_group": "C2/c", "property": "electric field gradients and quadrupole couplings", "method": {"name": "r²SCAN", "program": "dft", "known_error": "In our tests on 74 crystals, 83 quadrupole couplings of various elements lay typically 10% from the measured ones, and within 25% four times in five, though small ones can be far off."}, "notes": ["The gradients are for atoms at rest. Vzz is the tensor's principal value of largest size. A coupling is the size of eQVzz/h, for the isotope's tabulated quadrupole moment Q (Stone, IAEA, INDC(NDS)-0833, 2021)."], "caution": "Some of these results are doubtful; see the notes after them.", "values": {"sites": {"Ca": {"Vzz_1e21_V_per_m2": -3.99, "asymmetry": 0.99, "isotope": "43Ca", "quadrupole_coupling_size_MHz": 3.94, "highest_NQR_line_MHz": 0.755}, "Rh": {"Vzz_1e21_V_per_m2": -13.5, "asymmetry": 0.22}, "Si": {"Vzz_1e21_V_per_m2": -3.8, "asymmetry": 0.82}}}, "structure": {"cell": {"a": 9.974, "b": 5.708, "c": 7.2, "beta": 101.22}, "sites": [["Ca", "8f", 0.1465, 0.1283, 0.1421], ["Rh", "8f", 0.127, 0.3681, 0.5096], ["Si", "4e", 0, 0.5781, 0.25]], "relaxed_in": "r²SCAN", "starting_structure": "a calculated one from the Alexandria database"}, "ground_state": {"method": "r²SCAN", "program": "dft", "energy_above_hull_meV_per_atom": 0, "magnetic_order": "none"}, "notes_on_the_results": {"notes": ["At Rh and Si, a coarser mesh of k-points may change the gradient by up to a quarter, or by 0.04 × 10²¹ V/m² where it is small.", "Where the asymmetry is near 1, Vzz's sign and axis say little."]}, "run_times": {"this_property": ["r²SCAN single point with electric field gradients, 2 runs (10 atoms): 17 s (968 k-points) and 33 s (2,160 k-points) on 16 vCPUs (AMD EPYC)."]}}